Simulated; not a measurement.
{"formula": "CdSe", "space_group": "P6_3mc", "property": "the band gap in LAK, TASK, mTASK or HLE17, semilocal stand-ins for a hybrid", "method": {"name": "a meta-GGA made for gaps, starting from the crystal as relaxed in r²SCAN+rVV10", "program": "VASP 6.6.1", "settings": {"functional": "TASK"}, "run_in": "TASK", "in_general": "Each meta-GGA is self-consistent on the ground state's structure and magnetic order, without spin–orbit coupling. In our tests against measured gaps, mean errors for s–p semiconductors and wide-gap insulators were: TASK +0.1 and −0.5 eV, mTASK +0.4 and +0.5, LAK −0.2 and −2.4, HLE17 −0.3 and −1.7, and r²SCAN −0.6 and −2.5. All were low for oxides with empty d shells, and TASK averaged −0.7 in oxides and fluorides. VASP gives the levels, and our own scripts find the band edges. Any check in GPAW calls Libxc through a wrapper of our own for LAK and HLE17, and makes some of its PAW files afresh."}, "structure": {"cell": {"a": 4.317, "c": 7.041}, "sites": [["Cd", "2b", "1/3", "2/3", 0], ["Se", "2b", "1/3", "2/3", 0.3759]], "relaxed_in": "r²SCAN+rVV10", "starting_structure": "a measured one from the Crystallography Open Database"}, "values": {"band_gap_in_TASK_in_eV": 2.11, "excess_of_the_least_direct_gap_over_the_band_gap_in_TASK_in_eV": 0}, "notes_on_the_results": {"notes": ["Band gap in TASK, by VASP, on the structure that r²SCAN+rVV10 gave: 2.11 eV, direct, at Γ.", "Band gap in r²SCAN+rVV10 itself, by our DFT code in the ground state: 1.09 eV, direct, at Γ."]}, "run_times": {"this_calculation": ["VASP, TASK ground state and band-edge search (4 atoms, 108 k-points): 48 s on 16 vCPUs (AMD EPYC)."]}}